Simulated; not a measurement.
{"property": "capture of carriers at a defect's level", "host": "crystalline InGaZnO₄, with Ga and Zn ordered in rows", "formula": "InGaZnO4", "space_group": "P2/m", "defect": "Al on a site of Zn next to a vacancy of Zn", "symbol": "Al_Zn–v_Zn", "level": "(+2/+1)", "series": ["Capture at the levels of Al_Zn–v_Zn in crystalline InGaZnO₄, with Ga and Zn ordered in rows", "Capture at the (+2/+1) level of Al_Zn in crystalline InGaZnO₄, with Ga and Zn ordered in rows, alone and with a neighbouring defect", "Capture at the (+2/+1) level of v_Zn in crystalline InGaZnO₄, with Ga and Zn ordered in rows, alone and with a neighbouring defect"], "method": "Every value is calculated by DFT, and not measured, in our plane-wave PAW DFT code. Each is under its method's name: the screened hybrid HSE06; DD-r²SCAN, which is r²SCAN with a share of 1/ε∞ = 0.247 of unscreened exact exchange; the middle-range hybrid HISS; or plain r²SCAN, whose gap is too narrow. The cell has 168 sites, on r²SCAN's lattice, with one mean-value k-point and smooth cutoffs centred on 510 eV (HSE06 and HISS) and 540 eV (DD-r²SCAN and r²SCAN). Each charge's start came from a search of many sites, shapes and spins in r²SCAN and HSE06, on an earlier build. HSE06 relaxed those starts. To find two states that a downhill path joins, one charge's structure is then given the other charge and relaxed. Each method relaxed both states at those spins, and followed each along the line through the minima, with closed shells kept unpolarised. Lower electronic states were searched for at both minima's structures, and not at the other points. The points take a looser SCF tolerance than the default, which moved a test's energy by under 0.2 meV. Where the carrier leaves its orbital on the defect, the difference of the two curves is extended as a straight line. Levels have Kumagai and Oba's correction (Phys. Rev. B 89, 195205), and count from that method's own band edges. The ions beyond the cell are added, as a second vibration that a point charge displaces, to the relaxation energies, Huang–Rhys factors, light, barriers and cross-sections. Cross-sections follow Alkauskas, Yan and Van de Walle (Phys. Rev. B 90, 075202), on each method's anharmonic curves. All take HSE06's electron–phonon coupling with the bands within 26 meV of the edge, uncorrected for the cell's charge, and a point charge's Sommerfeld factor at HSE06's harmonic mean mass. That analysis is by our own code. There is no spin–orbit coupling, dispersion term, vibrational entropy or narrowing of the gap by vibrations.", "lab_check": {"result": "This kind missed most of the marks that were set before it was compared with measurements. Only its levels passed. The figures are HSE06's, mostly for Si, Ge and GaN, and no gate oxide or silicon nitride was checked.", "levels": "Passed in HSE06 and DD-r²SCAN, and missed in the other two. 55 of 57 were found, and missed by 0.13 eV on average (10% of the gap), and by up to 0.67. DD-r²SCAN's missed by 0.13, HISS's by 0.18 and r²SCAN's by 0.28. Differences within a host missed by 0.14 eV, which is 90% of their mean size, though those over 0.2 eV had the right sign in 93% of pairs. The only three in oxides (Ga₂O₃ and ZnO) were all about 0.4 eV too shallow (34 to 71% of their depth). HSE06's gaps of GaN and AlN are 8% too narrow, and the other hybrids' 5 to 16% too wide. Oxides' gaps may be further off.", "relaxation_energies": "Missed. 20 were too large by 0.17 eV on average (53% of the measured mean), as an offset and not a factor, and the other hybrids' were larger still. In GaN about 0.07 eV of that comes from how the measured ones are defined. Changes within a host were good to 28%, and those over 0.1 eV had the right sign in 96% of pairs. Ten phonon energies were 37% too low, largely as they leave out the ions beyond the cell.", "light": "Missed. All 16 energies were too low, by 0.45 eV on average (17%; DD-r²SCAN's missed by 12% and HISS's by 11%) and by up to 1.3 in ZnO, though changes over 0.2 eV within a host all had the right sign. Ten widths in GaN were within 11% on average, but their order was unreliable.", "cross_sections": "Missed badly. 30 of 44 got a value. The 16 that release under three times their relaxation energy were off by a median factor of 10, and by up to 10⁵. The other 14 were off by a median factor of about 6,000, and by up to 10¹⁰ or more, nearly all too low, as were all 7 at attractive centres.", "barriers": "Missed. The cross-sections' own had a value for only 11, which missed by 0.02 eV on average, or as much as their size. Of the 16 classical barriers on the curves, 8 were under 0.1 eV, and the rest were 0.12 to 2.3 eV. So a high barrier or a small cross-section here doesn't show that the real capture is slow."}, "known_error": "A random sample, of 69 levels of 25 defects, was repeated in HSE06 in a cell about twice as large, at one k-point. In gaps over 2 eV the levels moved by 0.3% of the gap on average, the relaxation energies by 1.5% of their mean and the barriers by 5% of theirs. In narrower gaps those were 1.3%, 7% and 27%, the last mostly in a few cases. Cross-sections typically moved under twofold, but at worst by over 10⁵ (in Ge). By the later, fuller set of those repeats, about one in nine distances between the minima, and one in seven Huang–Rhys factors, moved by 10% or more. Searching 26 crossings in all coordinates changed their barriers by about 20% of their mean, and lowered 5 by over 0.1 eV. In a small cell, VASP's HSE06 repeated 172 sums of the two relaxation energies to 0.3% of their mean in the wider gaps, and to 0.5% in the narrower. In one more it ended in another electronic state, and was 55% higher. A barrier that rests on an extended curve is rough. Searching 61 defects again, with three times the random moves, found a lower state at 7 of their 183 stable charges (4%).", "definitions": "Q is the mass-weighted distance along the straight line from the higher charge's minimum (x = 0) to the lower's (x = 1). A charge's relaxation energy is its energy at the other's structure above its own minimum. Its phonon energy is from the cell's curvature along Q about that minimum, and its Huang–Rhys factor counts the phonons in its relaxation. A barrier on the curves is the least classical energy at which the two states meet, with the carrier at its band's edge. Tunnelling or a crossing off the line can make a real activation energy far lower, and a repulsive centre's field adds to it. Marcus's is (released − λ)²/4λ, for the mean relaxation energy λ, where the two are within twofold. A capture is inverted if it releases more than the final charge's relaxation energy. Light's energies are vertical ones, between the level and that band's edge. They're given where they lie in the gap and both charges keep the carrier on the defect, and don't show that it glows. A width is at half height, for a Gaussian. It takes one vibration along the line for all those in the cell, and so is narrower than they would give wherever soft and stiff ones both take part. A cross-section is for direct capture by many phonons alone, into one final structure, and is the coefficient over √(3kT/m), with the density-of-states mass. It leaves out capture through excited or hydrogen-like states, other vibrations, Auger capture and light, so a real one can be far larger. The carrier is taken to be in its band, though many oxides trap holes by themselves. A host's atom between the sites, with an empty site beside it, has sometimes just swung aside by about 1 Å, with its bonds whole. A small v is a vacancy.", "notes_with_values_in_HSE06_unless_they_name_another_method": ["Some of these results are doubtful; see the notes after them."], "band_gap_eV": {"HSE06": 3.02, "DD-r²SCAN": 4.08, "HISS": 4.04, "r²SCAN": 1.79}, "level_above_valence_band_eV": {"HSE06": 1.04, "DD-r²SCAN": 1.61, "HISS": 1.57, "r²SCAN": 0.07}, "distance_between_the_minima_u½Å": {"HSE06": 3.11, "DD-r²SCAN": 3.14, "HISS": 3.1, "r²SCAN": 3.34}, "longest_move_of_an_atom_Å": {"HSE06": 0.27, "DD-r²SCAN": 0.28, "HISS": 0.26, "r²SCAN": 0.31}, "part_of_each_relaxation_energy_from_ions_beyond_the_cell_eV": 0.26, "states": [{"charge": 2, "net_spin_μB": 1, "structure_in_HSE06": "One O lies between the sites, with 1 O at 1.30 Å and 1 In at 2.37 Å. One Al lies on a 5-fold site of Zn, with 5 O at 1.81 to 1.97 Å. A 5-fold site of Zn is empty, 1.32 Å from the O and 3.15 Å from the Al. A 4-fold site of O is empty, 1.32 Å from the O and 4.86 Å from the Al. The two empty sites are 1.98 Å apart. Those two atoms are 4.24 Å apart.", "relaxation_is_a_rough_one_from_an_extended_curve_in": "r²SCAN", "relaxation_energy_eV": {"HSE06": 1.32, "DD-r²SCAN": 1.46, "HISS": 1.57, "r²SCAN": 1.0}, "phonon_energy_meV": {"HSE06": 32, "DD-r²SCAN": 33, "HISS": 34, "r²SCAN": 26}, "Huang_Rhys_factor": {"HSE06": 36.0, "DD-r²SCAN": 40.0, "HISS": 42.0, "r²SCAN": 32.0}}, {"charge": 1, "net_spin_μB": 0, "structure_in_HSE06": "One O lies between the sites, with 1 O at 1.46 Å and 1 In at 2.10 Å. One Al lies on a 5-fold site of Zn, with 5 O at 1.81 to 1.97 Å. A 5-fold site of Zn is empty, 1.47 Å from the O and 3.16 Å from the Al. A 4-fold site of O is empty, 1.13 Å from the O and 4.87 Å from the Al. The two empty sites are 1.98 Å apart. Those two atoms are 4.47 Å apart.", "relaxation_energy_eV": {"HSE06": 1.56, "DD-r²SCAN": 1.64, "HISS": 1.71, "r²SCAN": 1.32}, "phonon_energy_meV": {"HSE06": 35, "DD-r²SCAN": 36, "HISS": 37, "r²SCAN": 29}, "Huang_Rhys_factor": {"HSE06": 41.0, "DD-r²SCAN": 42.0, "HISS": 43.0, "r²SCAN": 41.0}}], "electron_capture": {"reaction": "Al_Zn–v_Zn(+2) + e⁻ → Al_Zn–v_Zn(+1)", "centre": "attractive", "energy_released_eV": {"HSE06": 1.98, "DD-r²SCAN": 2.47, "HISS": 2.47, "r²SCAN": 1.72}, "barrier_rests_on_an_extended_curve_in": "r²SCAN", "barrier_on_the_curves_eV": {"HSE06": 0.03, "HISS": 0.09, "r²SCAN": 0.03}, "Marcus's_barrier_eV": {"HSE06": 0.05, "DD-r²SCAN": 0.14, "HISS": 0.1, "r²SCAN": 0.07}, "emitted_light_eV": {"HSE06": 0.42, "DD-r²SCAN": 0.83, "HISS": 0.76, "r²SCAN": 0.4}, "its_width_at_0_K_eV": {"DD-r²SCAN": 0.59}, "absorbed_light_that_frees_the_carrier_eV": {"DD-r²SCAN": 3.93, "HISS": 4.04}, "doubts_on_the_cross_section": "An attractive centre often captures much faster through its hydrogen-like states.", "direct_multiphonon_cross_section_at_300_K_cm²": {"HSE06": 4.6e-15, "DD-r²SCAN": 5.1e-16, "HISS": 9.1e-16, "r²SCAN": 5.4e-15}, "its_range_among_the_hybrids_in_decades": 1.0, "in_HSE06": {"coupling_eV_per_u½Å": 0.0083, "coupling_taken_at": "Al_Zn–v_Zn(+1)", "Sommerfeld_factor_at_300_K": 14.0, "coefficient_at_300_K_cm³_per_s": 1.1e-07, "cross_section_cm²": {"150 K": 7.4e-15, "450 K": 3.4e-15}, "its_activation_energy_near_300_K_eV": -0.02}}, "hole_capture": {"reaction": "Al_Zn–v_Zn(+1) + h⁺ → Al_Zn–v_Zn(+2)", "centre": "repulsive", "energy_released_eV": {"HSE06": 1.04, "DD-r²SCAN": 1.61, "HISS": 1.57, "r²SCAN": 0.07}, "barrier_rests_on_an_extended_curve_in": "DD-r²SCAN and r²SCAN", "barrier_on_the_curves_eV": {"HSE06": 0.02, "DD-r²SCAN": 0.01, "HISS": 0.0}, "Marcus's_barrier_eV": {"HSE06": 0.03, "DD-r²SCAN": 0.0, "HISS": 0.0, "r²SCAN": 0.26}, "emitted_light_eV": {"DD-r²SCAN": 0.15}, "absorbed_light_that_frees_the_carrier_eV": {"HSE06": 2.6, "DD-r²SCAN": 3.25, "HISS": 3.29, "r²SCAN": 1.39}, "direct_multiphonon_cross_section_at_300_K_cm²": {"HSE06": 1e-18, "DD-r²SCAN": 2e-18, "HISS": 2e-18, "r²SCAN": 1.8e-22}, "its_range_among_the_hybrids_in_decades": 0.3, "in_HSE06": {"coupling_eV_per_u½Å": 0.011, "coupling_taken_at": "Al_Zn–v_Zn(+2)", "Sommerfeld_factor_at_300_K": 0.00055, "coefficient_at_300_K_cm³_per_s": 8.4e-12, "cross_section_cm²": {"150 K": 1e-19, "450 K": 2.9e-18}, "its_activation_energy_near_300_K_eV": 0.07}}, "agreement_between_methods": {"the_level_lies": {"in the gap's lower half": "HSE06, DD-r²SCAN, HISS and r²SCAN"}, "the_lower_barrier_on_the_curves_is": {"neither, within 0.05 eV or both too high": "HSE06", "the hole's": "DD-r²SCAN and HISS", "the electron's": "r²SCAN"}, "the_electron's_capture_is": {"inverted": "HSE06, DD-r²SCAN, HISS and r²SCAN"}, "the_hole's_capture_is": {"not inverted": "HSE06 and r²SCAN", "inverted": "DD-r²SCAN and HISS"}, "range_of_λ_among_the_hybrids_as_percent_of_its_mean": 13}, "atoms_in_HSE06": {"orbital_that_takes_the_carrier": "By Löwdin's projections at x = 0.5 and one k-point, which can make like atoms differ, it has 52% on O1 (mostly p) and 30% on O2 (mostly p), and 1% on the half of the atoms that is furthest from the defect.", "bonds_and_near_distances_that_change_most_Å_from_+2_to_+1": ["In1–O1 2.369 → 2.105", "Zn1–O2 2.223 → 2.041", "O1–O2 1.305 → 1.461", "O5–O2 2.978 → 3.089", "Ga1–O2 2.042 → 1.932", "O8–O2 3.151 → 3.257", "Ga2–O13 2.325 → 2.236", "Zn1–O12 2.197 → 2.258", "O7–O2 3.422 → 3.472"], "columns": "atom | place at x = 0, in Å from the defect's middle | move to x = 1, in Å | moments at x = 0 and 1, in μB | Bader charges likewise", "nearest_atoms": ["O1 | 0.95 -0.13 -0.87 | 0.02 0.13 -0.23 | 0.56 0.00 | -0.29 -0.66", "Al1 | -1.42 -0.60 2.61 | -0.01 0.01 0.00 | 0.00 0.00 | 2.58 2.58", "O2 | 1.76 -0.42 0.11 | 0.02 -0.02 -0.08 | 0.34 0.00 | -0.49 -0.75", "O3 | -3.00 0.29 2.56 | -0.01 0.00 0.00 | 0.00 0.00 | -1.48 -1.48", "O4 | -1.46 -2.41 2.58 | 0.00 0.01 0.01 | 0.00 0.00 | -1.48 -1.48", "O5 | 0.19 0.29 2.54 | -0.02 0.02 0.02 | 0.00 0.00 | -1.45 -1.45", "O6 | -1.36 -0.56 4.55 | -0.01 0.00 0.01 | 0.00 0.00 | -1.41 -1.41", "O7 | -1.60 -0.71 0.65 | -0.01 0.00 0.01 | 0.00 0.00 | -1.40 -1.40", "O8 | 0.32 2.35 0.56 | -0.02 0.06 0.04 | 0.01 0.00 | -1.31 -1.31", "In1 | 2.03 -0.65 -2.92 | -0.02 0.00 0.10 | 0.01 0.00 | 1.97 1.96", "In2 | 0.25 2.45 -2.95 | 0.03 -0.05 0.08 | 0.00 0.00 | 1.94 1.95", "In3 | -1.53 -0.67 -3.12 | 0.04 0.00 0.06 | 0.00 0.00 | 1.95 1.95", "O9 | 1.82 1.29 -3.73 | 0.02 0.01 -0.02 | 0.00 0.00 | -1.29 -1.29", "O10 | 0.27 -1.47 -3.88 | 0.00 -0.02 -0.04 | 0.00 0.00 | -1.30 -1.31", "O11 | 1.91 -2.52 -1.83 | 0.01 -0.10 -0.04 | 0.02 0.00 | -1.29 -1.30", "Zn1 | 1.86 -2.64 0.14 | -0.01 0.16 -0.05 | 0.02 0.00 | 1.37 1.37", "Ga1 | 3.61 0.46 0.15 | -0.09 -0.03 -0.02 | 0.01 0.00 | 1.99 1.99", "O12 | 1.95 -2.37 2.32 | 0.00 0.02 0.03 | 0.00 0.00 | -1.33 -1.33", "O13 | 1.85 -0.60 -6.14 | -0.01 0.01 -0.06 | 0.00 0.00 | -1.33 -1.33", "Ga2 | 1.85 -0.60 -8.46 | 0.00 0.00 0.03 | 0.00 0.00 | 1.99 1.99"]}, "curves_in_HSE06": {"columns": "x | Q in u½Å | the cell's energy in eV above its own minimum, of Al_Zn–v_Zn(+2) | of Al_Zn–v_Zn(+1). Brackets mark a point that the curve leaves out, as one charge's electrons are changing their state there or before it, and a dash one that wasn't obtained.", "points": ["-1.43 | -4.43 | 2.598 | –", "-1.05 | -3.27 | 1.403 | (4.543)", "-0.69 | -2.16 | 0.605 | (3.393)", "-0.34 | -1.07 | 0.146 | 2.280", "0.00 | 0.00 | 0.000 | 1.302", "0.25 | 0.78 | 0.075 | 0.746", "0.50 | 1.56 | 0.294 | 0.337", "0.75 | 2.33 | 0.638 | 0.086", "1.00 | 3.11 | 1.057 | 0.000", "1.32 | 4.11 | (1.534) | 0.148", "1.64 | 5.11 | – | 0.610", "1.96 | 6.11 | – | 1.409", "2.30 | 7.14 | – | 2.606"]}, "host_crystal": {"primitive_cell_Å": ["6.6346 0.0248 0.0275", "-1.6479 2.8543 0.0000", "1.6985 0.9806 8.6074"], "supercell_matrix": [[-2, -3, 1], [0, 3, -1], [-1, -3, -1]], "nearest_image_Å": 13.2, "means_over_directions_in_r²SCAN": {"optical_permittivity": 4.05, "static_permittivity": 11.9, "mean_longitudinal_optical_phonon_meV": 70}, "masses_of_one_band_and_valley_in_HSE06": {"electron": {"density_of_states": 0.25, "harmonic_mean": 0.25}, "hole": {"density_of_states": 2.1, "harmonic_mean": 1.7}}}, "notes_on_the_results": {"notes_with_values_in_HSE06_unless_they_name_another_method": ["Al_Zn–v_Zn(+1) is never the lowest charge (a negative U), by at least 0.08 eV: +2 and -1 are equal at 0.96 eV from the valence band's edge."]}, "run_times": ["HSE06 relaxation and search for lower electronic states in our DFT code, 3 runs (167 atoms): 24 to 36 s each on one H100.", "HSE06 in our DFT code: both charges' relaxations, the points of both curves, and the searches for lower electronic states (167 atoms): 224 s on one H100.", "HSE06 relaxation of the perfect supercell, and band edges in the primitive cell, in our DFT code (168 atoms): 20 s on one H200.", "HSE06 electron–phonon couplings with the band edges in our DFT code (167 atoms): 166 s on one H100.", "DD-r²SCAN in our DFT code: both charges' relaxations, the points of both curves, and the searches for lower electronic states (167 atoms): 313 s on one H100.", "DD-r²SCAN relaxation of the perfect supercell, and band edges in the primitive cell, in our DFT code (168 atoms): 27 s on one H200.", "HISS in our DFT code: both charges' relaxations, the points of both curves, and the searches for lower electronic states (167 atoms): 286 s on one H100.", "HISS relaxation of the perfect supercell, and band edges in the primitive cell, in our DFT code (168 atoms): 41 s on one H200.", "r²SCAN in our DFT code: both charges' relaxations, the points of both curves, and the searches for lower electronic states (167 atoms): 1,107 s on 32 vCPUs (AMD EPYC 9755).", "r²SCAN relaxation of the perfect supercell, and band edges in the primitive cell, in our DFT code (168 atoms): 18 s on 32 vCPUs (AMD EPYC)."]}